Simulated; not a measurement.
{"formula": "MnHfSb2O8", "space_group": "Cmmm", "property": "surface energy and band edges", "of": {"face": "(1 3 0)", "termination": "half a plane of Sb, with 2 O at 0.63 Å beneath it as cut"}, "method": {"name": "r²SCAN+U (U = 1.7 eV on Mn) on a slab, with HSE06 for the band edges that are marked so", "program": "dft", "known_error": "Magnets with a gap are untested, and on ten faces of other crystals ionisation energies were on average 0.8 eV too low in r²SCAN and 0.4 eV off in HSE06, and up to 1.7 and 1.1 too low. No slab in those tests had a U."}, "notes": ["The slab was started in the crystal's magnetic order, and no other was tried at the face.", "The moments are sizes, for each element's outermost atoms, however deep those lie. Each is within a sphere whose radius is about 0.4 of its atom's shortest bond, so a change in that bond at the face changes the value by that alone.", "The cut leaves half of one plane on each side, and a face that ends in a whole plane can have very different values.", "The cut breaks 9.0 Sb–O (1.95 to 2.06 Å), 3.0 Hf–O (2.14 Å) and 3.0 Mn–O (2.17 Å) bonds per nm², for the two new faces together.", "With a U, the d or f electrons at a face may have several states, and no other was sought.", "The slab is bare and stoichiometric. A learned potential (PET-OMat) chose its cut and starting positions, from which r²SCAN+U relaxed it, with its middle held. A reconstruction may have been missed.", "The values leave out spin–orbit coupling.", "The remaining notes are on the crystal's structure and ground state.", "In our tests on oxides of divalent Mn or Ni, the gap in r²SCAN with a U was mostly too narrow, by up to 1.8 eV.", "r²SCAN+U can choose the wrong magnetic order, or give one to a crystal that really has none."], "structure": {"cell": {"a": 6.668, "b": 6.902, "c": 6.286}, "sites": [["Mn", "2a", 0, 0, 0], ["Hf", "2d", 0, 0, 0.5], ["Sb", "4l", 0, 0.5, 0.2463], ["O", "4i", 0, 0.3145, 0], ["O", "4j", 0, 0.3108, 0.5], ["O", "8o", 0.2084, 0, 0.261]], "relaxed_in": "r²SCAN+U (U = 1.7 eV on Mn)", "starting_structure": "a calculated one from the Alexandria database", "slab": {"atoms": 192, "thickness_A": 17.4, "surface_cell": {"a": 10.58, "b": 12.57, "gamma": 90.0}}}, "values": {"surface_energy_J_per_m2": 0.96, "ionisation_energy_eV": 5.46, "electron_affinity_eV": 4.58, "ionisation_energy_hse06_eV": 6.11, "electron_affinity_hse06_eV": 4.36, "gap_at_face_eV": 0.88, "tensile_surface_stress_averaged_over_directions_N_per_m": 2.5, "outer_atoms_move_out_from_slab_middle_A": {"Sb": -0.32}, "moment_within_spheres_of_topmost_atoms_μB": {"Mn": 3.3}, "their_moment_within_spheres_in_the_crystal_μB": {"Mn": 4.22}}, "ground_state": {"method": "r²SCAN+U", "program": "dft", "energy_above_hull_meV_per_atom": 29, "magnetic_order": "antiferromagnetic"}, "run_times": {"this_property": ["The learned potential PET-OMat, first guess at the structure, which DFT may not use (24 atoms): 8 s on 4 vCPUs (AMD EPYC).", "The learned potential PET-OMat, screening and relaxations of candidate slabs, 5 runs: from 8 s (at most 96 atoms) to 6.5 min (at most 96 atoms, 8 faces) on 16 vCPUs (AMD EPYC), summing to 20 min.", "r²SCAN+U relaxation in a fixed cell, 8 runs (spin-polarised, cell with vacuum): from 73 s (72 atoms, 9 k-points, 5 steps) to 11 min (192 atoms, 6 k-points, 8 steps) on 16 vCPUs (AMD EPYC), summing to 38 min.", "r²SCAN+U single point, 16 runs (spin-polarised): from 17 s (24 atoms, 99 k-points) to 11 min (192 atoms, 9 k-points, cell with vacuum) on 16 vCPUs (AMD EPYC), summing to 50 min.", "r²SCAN+U single point with band energies, 5 runs (spin-polarised): from 15 s (24 atoms, 81 k-points, bands at 1 k-point) to 19 min (192 atoms, 9 k-points, bands at 12 k-points, cell with vacuum) on 16 vCPUs (AMD EPYC), summing to 42 min.", "r²SCAN+U single point with band energies (24 atoms, 30 k-points, bands at 1 k-point, spin-polarised): 28 s on 4 vCPUs (AMD EPYC).", "HSE06 single point with band energies (24 atoms, 30 k-points, bands at 3 k-points, spin-polarised): 52 s on 16 vCPUs (AMD EPYC).", "HSE06 single point, 4 runs (4 k-points, spin-polarised, cell with vacuum): from 5.2 min (72 atoms) to 20 min (120 atoms) on 16 vCPUs (AMD EPYC), summing to 53 min.", "Together these used 55 vCPU-hours.", "These runs were for 4 cuts of its faces together."]}}